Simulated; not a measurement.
{"formula": "C12H12CoO6", "space_group": "P2_1/c", "property": "Bader charges", "method": {"name": "r²SCAN+rVV10, with Bader's analysis of the density", "program": "our DFT code", "known_error": "In our tests on over 100 crystals, our DFT code's and VASP's mean charges of an element differed by 0.01 e in the median, and by about 0.3 e at most, in perchlorates, where our DFT code's match a calculation with all the electrons."}, "notes": ["Sites are numbered by element in the order of the structure's list, and are given only where an element's atoms differ by 0.05 e or more.", "A Bader charge is not an oxidation state: in a salt it's usually smaller, and in an alloy it also counts how the atoms share the space.", "Our own script averages the atoms' charges, and gives any maximum of the density on a bond between two like atoms of a non-metal or metalloid to those atoms.", "The remaining notes are on the crystal's structure and ground state.", "Without a U, the gap in r²SCAN+rVV10 of a compound with moments on an open d shell can be several times too narrow.", "r²SCAN+rVV10 can choose the wrong magnetic order, or give one to a crystal that really has none."], "caution": "The crystal's structure or ground state is in some doubt; see the notes after the results.", "structure": {"cell": {"a": 12.81, "b": 6.241, "c": 7.226, "beta": 92.92}, "sites": [["Co", "2a", 0, 0, 0], ["H", "4e", 0.0731, 0.1216, 0.6245], ["H", "4e", 0.081, 0.1083, 0.4089], ["H", "4e", 0.2429, 0.0771, 0.1129], ["H", "4e", 0.297, 0.6094, 0.2086], ["H", "4e", 0.3657, 0.2169, 0.4623], ["H", "4e", 0.4592, 0.6549, 0.1498], ["C", "4e", 0.1453, 0.7499, 0.7531], ["C", "4e", 0.2532, 0.7424, 0.6939], ["C", "4e", 0.2941, 0.5618, 0.6264], ["C", "4e", 0.399, 0.535, 0.5641], ["C", "4e", 0.4251, 0.1594, 0.9792], ["C", "4e", 0.4763, 0.6941, 0.5836], ["O", "4e", 0.0764, 0.2084, 0.5131], ["O", "4e", 0.0881, 0.5829, 0.7377], ["O", "4e", 0.114, 0.5747, 0.3181]], "relaxed_in": "r²SCAN+rVV10", "starting_structure": "a measured one from the Crystallography Open Database"}, "values": {"mean_charges_e": {"Co": 1.49, "H": 0.26, "C": 0.25, "O": -1.27}, "charges_of_unlike_sites_e": {"H1": 0.63, "H2": 0.64, "H3": 0.11, "H4": 0.06, "H5": 0.06, "H6": 0.06, "C1": 1.67, "C2": -0.03, "C3": -0.04, "C4": -0.01, "C5": -0.05, "C6": -0.04}, "mean_basin_volumes_Å3": {"Co": 9.1, "H": 5.1, "C": 10.2, "O": 15.0}}, "ground_state": {"method": "r²SCAN+rVV10", "program": "our DFT code", "energy_above_hull_meV_per_atom": 164, "magnetic_order": "ferromagnetic", "kind_of_order_is_decided_in_this_method": false}, "notes_on_the_results": {"notes": ["The basins leave out 2% of the cell, where the density is under 0.001 electrons per bohr³.", "The remaining notes are on the crystal's structure and ground state.", "Its volume ends 6% smaller than in the measured structure from which it began.", "The magnetic order is undecided, since the lowest states are too close to rank with confidence."]}, "run_times": {"this_property": ["Our DFT code, r²SCAN+rVV10 single point with Bader charges (62 atoms, 72 k-points, spin-polarised): 2.1 min on 16 vCPUs (AMD EPYC)."]}}